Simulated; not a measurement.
{"formula": "CdTeO4", "space_group": "P2/c", "property": "spin–orbit splittings at the band edges", "method": {"name": "r²SCAN with spin–orbit coupling", "program": "dft", "known_error": "In our tests on 11 semiconductors with no atom heavier than tellurium, r²SCAN's split-off energies were typically 5% under the measured ones (in Carrier and Wei, arXiv:cond-mat/0403409), while its gaps are usually too narrow, and its spin splittings have had only one test against measurement (Sakano et al., arXiv:1205.3005)."}, "notes": ["The bands, and so the gap, were made self-consistent with spin–orbit coupling, with no atom moved.", "The crystal has an inversion, which with time reversal keeps every level twofold, so no band's spins are split.", "Coordinates of k are in the reciprocal axes of the conventional cell.", "The remaining notes are on the crystal's structure and ground state.", "The gap of an oxide of Zn, Cd, In or tetravalent Sn in r²SCAN is often half the real one."], "values": {"r²SCAN_gap_without_the_coupling_eV": 1.29, "r²SCAN_gap_with_the_coupling_eV": 1.29, "valence_top_at": "zone-boundary point k = (0.5, 0, 0)", "conduction_bottom_at": "Γ", "valence_spin_splitting_meV": 0, "valence_spin_splitting_coefficient_α_eV_Å": 0, "conduction_spin_splitting_meV": 0, "conduction_spin_splitting_coefficient_α_eV_Å": 0}, "structure": {"cell": {"a": 5.055, "b": 5.862, "c": 5.186, "beta": 94.43}, "sites": [["Cd", "2e", 0, 0.1726, 0.25], ["Te", "2f", 0.5, 0.6577, 0.25], ["O", "4g", 0.2537, 0.1349, 0.612], ["O", "4g", 0.2969, 0.4044, 0.0555]], "relaxed_in": "r²SCAN", "starting_structure": "a calculated one, made by putting other elements into a structure from the Materials Project or the Crystallography Open Database and relaxing it with the learned potential PET-OMat"}, "ground_state": {"method": "r²SCAN", "program": "dft", "energy_above_hull_meV_per_atom": 12, "magnetic_order": "none"}, "notes_on_the_results": {"notes": ["Without the coupling, neither edge is a threefold level that lies clear of the other bands, so no split-off energy is given.", "The remaining notes are on the crystal's structure and ground state.", "The crystal lies 12 meV per atom above another structure of this formula, one built by analogy with a form of CaTeO₄, in space group Pbcn."]}, "run_times": {"this_property": ["r²SCAN+SOC single point with band energies (12 atoms, 60 k-points, with a search for the band edges over many further k-points): 10 s on 16 vCPUs (AMD EPYC)."]}}